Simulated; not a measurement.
{"defect": "a vacancy of Ga", "place": "6.2 Å into the GaN from interface 1, the Ga face, (0001), of GaN under Al₀.₅Ga₀.₅N", "stack": "Al₀.₅Ga₀.₅N on GaN(0001)", "series": ["the vacancy at site 85 in a stack of Al₀.₂₅Ga₀.₇₅N on GaN(0001), and in stacks of the same bonding, by the barrier's share of Al"], "model": "The clean cell has 320 atoms and is 12.7 × 11.0 Å in the plane. It repeats 13 Å of GaN and 13 Å of Al₀.₅Ga₀.₅N, with no vacuum. The cell is a coherent (0001) superlattice of 13 Å of GaN and 13 Å of Al₀.₅Ga₀.₅N, with GaN's r²SCAN lattice constant in the plane (a = 3.184 Å). The Al₀.₅Ga₀.₅N is stretched by 1.3%. An alloy is ordered, so that each site's four neighbours have their sublattice's mean composition, and its band edges differ somewhat from a random one's. The stack has no carriers to screen its interfaces' polarisation charges, so each layer has a field, and there is no electron gas. It was built from the ideal lattices, and r²SCAN relaxed its atoms and its period.", "method": "Plane-wave PAW DFT in our DFT code, with waves that fade out about a cutoff of 510 eV and end at 561, the one k-point (¼, ¼, ¼) and 0.01 eV of Gaussian smearing. The meta-GGA r²SCAN and the screened hybrid HSE06 each relaxed all the atoms, at a fixed lattice. The learned potential PET-MAD, which knows no charge, relaxed 86 starts near this site and proposed 32 forms. Rough neutral single points, and then the relaxed states' orbitals, suggested which charges could be stable with the Fermi level between about -0.2 and 3.5 eV on HSE06's scale below. No charge past ±4 was tried, nor past ±2 in a cell that differs from the clean one only by an O atom or an added H. r²SCAN relaxed the likeliest forms, and some that were built by rule, with the charge +4, +3, +2, +1, 0, −1, −2 or −3. In each charge that it held, it also relaxed any new form among the lowest two that another learned potential found from those forms and 32 or more distortions. That search had two rounds, whose starts and forms are counted together, repeats included. The second had more and other distortions, and handed up to twice as many forms to r²SCAN. HSE06 relaxed the lowest of them and further starts, with the charge +4, +3, +2, +1, 0, −1, −2 or −3. Each charge's lowest state was then solved again, in every functional, with a free spin and a search for lower electronic states. A charge counts only if it stays at the defect. Its periodic images are removed by this study's own solution of Komsa and Pasquarello's model, with a Gaussian charge and a fitted dipole between layers of calculated permittivity, lined up at the far atoms. As a check, HSE06 relaxed each state again in a cell of twice the area, without that search. A layer's band edges are calculated apart, in the same functional on a k-mesh, and lined up by the potential at its inner atoms. They are the bulk material's, and lack a thin layer's confinement, though a monolayer's are those of the lone sheet. A crystal's have r²SCAN's shift from spin–orbit coupling, which nothing else has, and a glass's lie in the tails of its bands. No energy has vibrations or temperature.", "known_errors": "Against 10 measured levels of dangling bonds at Si and SiC under SiO₂, HSE06 was 0.58 eV off on average (28% of the gap). That failed our check, as it did no better between like cases than predicting no change. On Si its +1/0 levels were on average 0.31 eV too low (28%), and its 0/−1 levels 0.13 eV too high (12%). On SiC those of a C adatom over a second-layer C, which may not be the measured centre, were 2.01 eV too high (62%). Against 46 measured levels of main-group defects in bulk crystals, placed in the middle of such stacks' channels, HSE06 gave a value for 43, and was 0.13 eV off on average (7% of the gap). That missed our marks, but beat predicting no change between like cases. Against 24 measured levels of transition metals placed likewise, HSE06 was 0.18 eV off on average (13% of the gap). That passed our check. Against 7 measured valence offsets of heterojunctions, HSE06 was 0.12 eV off on average (23% of their size). That missed our marks, but beat predicting no change between like cases. HSE06's isotropic hyperfine couplings were a median of 22% from 9 measured ones. That missed our marks, but beat predicting no change between like cases. A 4×4 k-mesh moved r²SCAN's formation energies of seven defects by up to 0.03 eV (about 1%) in a stack on Si that is 12 Å wide, and a Si vacancy's by 0.18 eV (about 5%) in one of 11 Å. The search for forms had one round unless the method says two, and it can miss a lower one, above all in a glass. After one round, a harder search put some charge over 0.1 eV lower in r²SCAN in 18 of 70 random defects, by 0.55 eV on average (19% of those formation energies) and up to 1.3. After two, a third round did so in 8 of 50 others, by 0.47 eV on average (23% of those formation energies) and up to 1.0. A state with fewer than two unpaired electrons had our DFT code's light search for lower electronic states, and its standard one lowered none of 180 such states. In 139 defects, VASP's r²SCAN levels on the same structures differed by 0.02 eV on average (0.8% of the first layer's HSE06 gap).", "notes": ["In HSE06's charge +4, +3 and +2 a neighbouring N has moved into the vacant site and left its own, which makes another defect. So a level between such a charge and another joins two different defects.", "In charge +4 and +3 the atoms ended in different forms in HSE06 and r²SCAN, so part of their difference is one of structure.", "HSE06's charge +1 has opposed spins, and is a broken-symmetry state."], "conventions": "Edges, levels and orbitals count from each functional's own valence edge of GaN, where that layer comes nearest to the defect. A formation energy has the Fermi level there, and exchanges atoms with α-Ga. A solid element has its r²SCAN structure, a dense k-mesh, and no spin unless it's Cr, Mn, Fe, Co or Ni. A hybrid's energy for a metal is a doubtful zero, as the program often warned there of an unstable state, and its search lowered Co and Ni by 0.1 to 0.3 eV an atom. Atoms keep their numbers in the clean stack. The near atoms' places count from the defect's centre, with z across the layers. Each is at its periodic image nearest that, so a bond may cross the cell's edge. An IAO charge is an atom's charge in our DFT code's intrinsic atomic orbitals. A distortion includes any shift of whole layers against each other, which so small a cell can exaggerate.", "the_site_in_the_clean_stack_in_HSE06": {"atoms": [{"atom": "Ga85", "bonds_angstrom": ["N 1.944", "N 1.944", "N 1.945", "N 1.960"], "bond_angles_degrees": [109.0, 109.0, 109.0, 109.9, 109.9, 109.9], "iao_charge": 0.85}], "distances_between_its_neighbours_angstrom": [3.18, 3.18, 3.18, 3.18, 3.18, 3.18]}, "band_edges_eV": {"HSE06": {"GaN": {"valence": 0.0, "conduction": 3.21}, "Al₀.₅Ga₀.₅N": {"valence": -0.47, "conduction": 3.67}}, "HISS": {"GaN": {"valence": 0.0, "conduction": 4.06}, "Al₀.₅Ga₀.₅N": {"valence": -0.53, "conduction": 4.53}}, "TASK": {"GaN": {"valence": 0.0, "conduction": 3.11}, "Al₀.₅Ga₀.₅N": {"valence": -0.5, "conduction": 3.67}}, "r²SCAN": {"GaN": {"valence": 0.0, "conduction": 2.36}, "Al₀.₅Ga₀.₅N": {"valence": -0.46, "conduction": 2.89}}, "G₀W₀ from HSE06, in the bulk crystal, on HSE06's scale, with no like correction to the defect's levels": {"known_error": "G₀W₀'s edges aren't shown to be better than the hybrids'. It has no vertex terms or vibrations, its gap of Si is 1.41 eV, or 26% over the 1.12 measured at room temperature, and a start from r²SCAN made seven crystals' gaps 6 to 15% narrower.", "GaN": {"valence": -0.8, "conduction": 3.11}, "Al₀.₅Ga₀.₅N": {"valence": -1.34, "conduction": 3.65}}}, "lowest held charges as the Fermi level rises through the gap of GaN": {"HSE06": ["+4", "+3", "0", "−1", "−2", "−3"], "HISS": ["+4", "+3", "+1", "0", "−1", "−2", "−3"], "TASK": ["+3", "0", "−1", "−2", "−3"], "r²SCAN": ["+3", "0", "−1", "−2", "−3"]}, "charge_transition_levels": [{"charges": "+4/+3", "eV": {"HSE06": 0.18, "HISS": 0.55, "TASK": -0.39, "r²SCAN": -0.4}, "against GaN": {"in the gap": ["HSE06", "HISS"], "under the valence edge": ["TASK", "r²SCAN"]}, "in_HSE06": {"both_charges_can_be_the_lowest": true, "mass_weighted_distortion_angstrom_root_u": 2.0, "from the edges of GaN, eV": {"over_valence": 0.18, "under_conduction": 3.03}, "from the edges of Al₀.₅Ga₀.₅N, eV": {"over_valence": 0.66, "under_conduction": 3.49}, "at the fixed atoms of charge +4": {"vertical_level_eV": 1.24, "relaxation_energy_eV": 1.05}, "at the fixed atoms of charge +3": {"vertical_level_eV": -0.66}, "eV in a cell of twice the area": 0.15}}, {"charges": "+3/+2", "eV": {"HSE06": 0.92, "HISS": 1.38, "TASK": 0.44, "r²SCAN": 0.33}, "against GaN": {"in the gap": ["HSE06", "HISS", "TASK", "r²SCAN"]}, "in_HSE06": {"both_charges_can_be_the_lowest": false, "mass_weighted_distortion_angstrom_root_u": 13.6, "note": "The two charges differ in their bonds, so the distortion and any relaxation energy include that rebonding, which may have a barrier.", "from the edges of GaN, eV": {"over_valence": 0.92, "under_conduction": 2.29}, "from the edges of Al₀.₅Ga₀.₅N, eV": {"over_valence": 1.39, "under_conduction": 2.76}, "at the fixed atoms of charge +3": {"vertical_level_eV": 2.17, "relaxation_energy_eV": 1.26}, "at the fixed atoms of charge +2": {"vertical_level_eV": -0.23, "relaxation_energy_eV": 1.14}, "eV in a cell of twice the area": 0.87}}, {"charges": "+3/0", "eV": {"HSE06": 0.85, "HISS": 0.99, "TASK": 0.07, "r²SCAN": 0.11}, "against GaN": {"in the gap": ["HSE06", "HISS", "TASK", "r²SCAN"]}, "in_HSE06": {"both_charges_can_be_the_lowest": true, "mass_weighted_distortion_angstrom_root_u": 11.8, "note": "The two charges differ in their bonds, so the distortion and any relaxation energy include that rebonding, which may have a barrier.", "from the edges of GaN, eV": {"over_valence": 0.85, "under_conduction": 2.36}, "from the edges of Al₀.₅Ga₀.₅N, eV": {"over_valence": 1.33, "under_conduction": 2.82}, "eV in a cell of twice the area": 0.83}}, {"charges": "+2/+1", "eV": {"HSE06": 0.95, "HISS": 0.33, "TASK": -0.31, "r²SCAN": -0.05}, "against GaN": {"in the gap": ["HSE06", "HISS"], "under the valence edge": ["TASK", "r²SCAN"]}, "in_HSE06": {"both_charges_can_be_the_lowest": false, "mass_weighted_distortion_angstrom_root_u": 12.0, "note": "The two charges differ in their bonds, so the distortion and any relaxation energy include that rebonding, which may have a barrier.", "from the edges of GaN, eV": {"over_valence": 0.95, "under_conduction": 2.26}, "from the edges of Al₀.₅Ga₀.₅N, eV": {"over_valence": 1.42, "under_conduction": 2.73}, "at the fixed atoms of charge +2": {"vertical_level_eV": 1.99, "relaxation_energy_eV": 1.04}, "eV in a cell of twice the area": 0.91}}, {"charges": "+1/0", "eV": {"HSE06": 0.7, "HISS": 1.26, "TASK": 0.06, "r²SCAN": 0.05}, "against GaN": {"in the gap": ["HSE06", "HISS", "TASK", "r²SCAN"]}, "in_HSE06": {"both_charges_can_be_the_lowest": false, "mass_weighted_distortion_angstrom_root_u": 1.8, "from the edges of GaN, eV": {"over_valence": 0.7, "under_conduction": 2.51}, "from the edges of Al₀.₅Ga₀.₅N, eV": {"over_valence": 1.17, "under_conduction": 2.98}, "at the fixed atoms of charge +1": {"vertical_level_eV": 1.07, "relaxation_energy_eV": 0.37}, "at the fixed atoms of charge 0": {"vertical_level_eV": 0.22, "relaxation_energy_eV": 0.48}, "eV in a cell of twice the area": 0.7}}, {"charges": "0/−1", "eV": {"HSE06": 1.38, "HISS": 1.8, "TASK": 0.86, "r²SCAN": 0.93}, "against GaN": {"in the gap": ["HSE06", "HISS", "TASK", "r²SCAN"]}, "in_HSE06": {"both_charges_can_be_the_lowest": true, "mass_weighted_distortion_angstrom_root_u": 1.7, "from the edges of GaN, eV": {"over_valence": 1.38, "under_conduction": 1.83}, "from the edges of Al₀.₅Ga₀.₅N, eV": {"over_valence": 1.86, "under_conduction": 2.29}, "at the fixed atoms of charge 0": {"vertical_level_eV": 1.83, "relaxation_energy_eV": 0.45}, "at the fixed atoms of charge −1": {"vertical_level_eV": 0.9, "relaxation_energy_eV": 0.49}, "eV in a cell of twice the area": 1.41}}, {"charges": "−1/−2", "eV": {"HSE06": 1.82, "HISS": 2.27, "TASK": 1.31, "r²SCAN": 1.34}, "against GaN": {"in the gap": ["HSE06", "HISS", "TASK", "r²SCAN"]}, "in_HSE06": {"both_charges_can_be_the_lowest": true, "mass_weighted_distortion_angstrom_root_u": 1.8, "from the edges of GaN, eV": {"over_valence": 1.82, "under_conduction": 1.39}, "from the edges of Al₀.₅Ga₀.₅N, eV": {"over_valence": 2.29, "under_conduction": 1.86}, "at the fixed atoms of charge −1": {"vertical_level_eV": 2.42, "relaxation_energy_eV": 0.61}, "at the fixed atoms of charge −2": {"vertical_level_eV": 1.28, "relaxation_energy_eV": 0.54}, "eV in a cell of twice the area": 1.84}}, {"charges": "−2/−3", "eV": {"HSE06": 2.23, "HISS": 2.7, "TASK": 1.74, "r²SCAN": 1.75}, "against GaN": {"in the gap": ["HSE06", "HISS", "TASK", "r²SCAN"]}, "in_HSE06": {"both_charges_can_be_the_lowest": true, "mass_weighted_distortion_angstrom_root_u": 1.8, "from the edges of GaN, eV": {"over_valence": 2.23, "under_conduction": 0.98}, "from the edges of Al₀.₅Ga₀.₅N, eV": {"over_valence": 2.7, "under_conduction": 1.45}, "at the fixed atoms of charge −2": {"vertical_level_eV": 2.92, "relaxation_energy_eV": 0.69}, "at the fixed atoms of charge −3": {"vertical_level_eV": 1.69, "relaxation_energy_eV": 0.53}, "eV in a cell of twice the area": 2.22}}], "U = E(q+1) + E(q−1) − 2E(q), in eV, by q": {"+3": {"HSE06": 0.74, "HISS": 0.84, "TASK": 0.83, "r²SCAN": 0.73}, "+2": {"HSE06": 0.03, "HISS": -1.05, "TASK": -0.75, "r²SCAN": -0.38}, "+1": {"HSE06": -0.25, "HISS": 0.93, "TASK": 0.37, "r²SCAN": 0.09}, "0": {"HSE06": 0.69, "HISS": 0.54, "TASK": 0.8, "r²SCAN": 0.88}, "−1": {"HSE06": 0.43, "HISS": 0.47, "TASK": 0.45, "r²SCAN": 0.41}, "−2": {"HSE06": 0.41, "HISS": 0.43, "TASK": 0.43, "r²SCAN": 0.42}}, "charge_states": [{"charge": "+4", "formation_energy_eV": {"HSE06": 5.09, "HISS": 4.44, "r²SCAN": 7.51}, "in_HSE06": {"net_spin_moment_mu_B": 1, "atoms": [{"atom": "N73", "bonds_angstrom": {"N65": 1.431, "N79": 1.432, "N101": 1.433}, "bond_angles_degrees": [118.0, 118.1, 118.2], "iao_charge": 0.26, "iao_charge_in_the_clean_stack": -0.85}, {"atom": "N79", "bonds_angstrom": {"N73": 1.432, "Ga83": 2.079, "Ga92": 2.129, "Ga63": 2.181}, "bond_angles_degrees": [96.9, 101.3, 102.2, 108.2, 121.8, 123.0], "iao_charge": -0.53, "iao_charge_in_the_clean_stack": -0.85}, {"atom": "N65", "bonds_angstrom": {"N73": 1.431, "Ga93": 2.068, "Ga89": 2.153, "Ga49": 2.174}, "bond_angles_degrees": [96.8, 101.2, 101.7, 107.9, 122.6, 123.1], "iao_charge": -0.53, "iao_charge_in_the_clean_stack": -0.85}, {"atom": "N101", "bonds_angstrom": {"N73": 1.433, "Ga127": 2.079, "Ga113": 2.082, "Ga121": 2.205}, "bond_angles_degrees": [99.0, 99.1, 102.8, 113.4, 113.5, 125.7], "iao_charge": -0.53, "iao_charge_in_the_clean_stack": -0.85}, {"atom": "Ga57", "bonds_angstrom": {"N46": 1.863, "N33": 1.863, "N37": 1.866}, "bond_angles_degrees": [118.9, 119.3, 121.3], "iao_charge": 0.9, "iao_charge_in_the_clean_stack": 0.86}, {"atom": "Ga81", "bonds_angstrom": {"N77": 1.855, "N69": 1.858, "N97": 1.867}, "bond_angles_degrees": [116.2, 119.1, 119.5], "iao_charge": 0.9, "iao_charge_in_the_clean_stack": 0.85}, {"atom": "Ga94", "bonds_angstrom": {"N66": 1.857, "N72": 1.857, "N110": 1.868}, "bond_angles_degrees": [115.8, 119.0, 120.5], "iao_charge": 0.91, "iao_charge_in_the_clean_stack": 0.85}], "distances_across_the_defect_angstrom": {"N73–N65": 1.43, "N73–N79": 1.43, "N73–N101": 1.43, "N79–N65": 2.45, "N65–N101": 2.46, "N79–N101": 2.46}, "new_bonds_angstrom": {"N65–N73": 1.43, "N73–N79": 1.43, "N73–N101": 1.43}, "broken_bonds_angstrom": {"Ga57–N73": 4.06, "N73–Ga81": 3.92, "N73–Ga94": 3.91}, "largest_move_of_a_host_atom_angstrom": {"within 5 Å": 2.4, "beyond": 0.13}, "hirshfeld_spins": {"N73": 0.41, "N65": 0.11, "N79": 0.11, "N101": 0.1}, "hyperfine_couplings_MHz": [{"atom": "N73", "isotope": "N-14", "isotropic": 62.3, "principal_values": [32.6, 32.6, 121.7]}, {"atom": "Ga93", "isotope": "Ga-69", "isotropic": 69.3, "principal_values": [56.0, 57.0, 94.9]}, {"atom": "Ga83", "isotope": "Ga-69", "isotropic": 65.5, "principal_values": [52.5, 53.5, 90.5]}, {"atom": "N65", "isotope": "N-14", "isotropic": 6.4, "principal_values": [-0.3, 0.4, 19.1]}], "localised_orbitals": [{"eV": -0.82, "spin": "up", "filling": 1.0, "share_on_the_near_atoms": 0.54, "largest_shares": {"N73": 0.17, "N101": 0.09, "N65": 0.09, "N79": 0.09}}, {"eV": 1.09, "spin": "down", "filling": 0.0, "share_on_the_near_atoms": 0.81, "largest_shares": {"N73": 0.32, "N65": 0.09, "N79": 0.09, "N101": 0.09}}, {"eV": 1.69, "spin": "up", "filling": 0.0, "share_on_the_near_atoms": 0.57, "largest_shares": {"Ga81": 0.2, "Ga94": 0.2, "Ga57": 0.09, "N66": 0.04}}, {"eV": 1.78, "spin": "down", "filling": 0.0, "share_on_the_near_atoms": 0.58, "largest_shares": {"Ga81": 0.17, "Ga94": 0.17, "N73": 0.08, "Ga57": 0.07}}], "included_correction_for_periodic_images_eV": 1.4, "near_atoms_angstrom": {"N73": [0.37, -0.22, 0.16], "N65": [1.34, 0.64, -0.45], "N79": [0.13, -1.49, -0.45], "N101": [0.14, -0.08, 1.57], "Ga92": [-1.58, -2.66, 0.05], "Ga121": [-1.59, 0.92, 2.5], "Ga89": [1.53, 2.73, 0.06], "Ga49": [1.53, 0.88, -2.6], "Ga63": [0.01, -1.77, -2.61], "Ga113": [1.67, 0.91, 2.57], "Ga127": [0.05, -1.9, 2.57], "Ga93": [3.22, -0.08, 0.04], "Ga83": [1.69, -2.76, 0.04], "N37": [-0.02, 0.02, -3.25], "Ga94": [-3.54, -0.17, 0.1], "Ga81": [-1.62, 3.16, 0.11], "Ga57": [-1.64, 0.95, -3.17], "N110": [-3.17, -0.01, 1.93], "N72": [-3.17, -1.82, -0.66], "N97": [-1.58, 2.76, 1.93], "N69": [0.0, 3.69, -0.65], "N33": [-1.61, 2.81, -3.23], "N46": [-3.24, 0.0, -3.25], "N66": [-4.81, 0.95, -0.66], "N77": [-3.21, 3.72, -0.66]}}, "change of HSE06's formation energy in a cell of twice the area, eV": 0.11, "higher_forms_without_the_electronic_search": {"HSE06": [{"eV_higher": 0.1, "net_spin_moment_mu_B": 1, "new_bonds_angstrom": {"N65–N79": 1.38, "N79–N101": 1.27}, "broken_bonds_angstrom": {"Ga63–N79": 3.82, "N79–Ga83": 3.09, "N79–Ga92": 3.79, "N101–Ga121": 2.86}}], "r²SCAN": [{"eV_higher": 0.06, "net_spin_moment_mu_B": 1, "new_bonds_angstrom": {"N65–N79": 1.45, "N73–N79": 1.45, "N79–N101": 1.45}, "broken_bonds_angstrom": {"Ga63–N79": 4.0, "N79–Ga83": 3.87, "N79–Ga92": 3.87}}]}}, {"charge": "+3", "formation_energy_eV": {"HSE06": 5.28, "HISS": 4.99, "r²SCAN": 7.11}, "in_HSE06": {"net_spin_moment_mu_B": 0, "atoms": [{"atom": "N73", "bonds_angstrom": {"N65": 1.527, "N79": 1.529, "N101": 1.551}, "bond_angles_degrees": [110.9, 110.9, 111.0], "iao_charge": 0.03, "iao_charge_in_the_clean_stack": -0.85}, {"atom": "N79", "bonds_angstrom": {"N73": 1.529, "Ga83": 2.024, "Ga92": 2.072, "Ga63": 2.104}, "bond_angles_degrees": [97.7, 102.6, 103.3, 116.3, 117.0, 117.1], "iao_charge": -0.55, "iao_charge_in_the_clean_stack": -0.85}, {"atom": "N65", "bonds_angstrom": {"N73": 1.527, "Ga93": 2.016, "Ga89": 2.088, "Ga49": 2.1}, "bond_angles_degrees": [97.6, 102.5, 103.1, 116.6, 117.0, 117.1], "iao_charge": -0.55, "iao_charge_in_the_clean_stack": -0.85}, {"atom": "N101", "bonds_angstrom": {"N73": 1.551, "Ga127": 2.038, "Ga113": 2.038, "Ga121": 2.071}, "bond_angles_degrees": [101.4, 101.4, 103.0, 115.9, 116.4, 116.5], "iao_charge": -0.55, "iao_charge_in_the_clean_stack": -0.85}, {"atom": "Ga57", "bonds_angstrom": {"N37": 1.861, "N33": 1.865, "N46": 1.866}, "bond_angles_degrees": [118.8, 119.2, 120.5], "iao_charge": 0.9, "iao_charge_in_the_clean_stack": 0.86}, {"atom": "Ga81", "bonds_angstrom": {"N69": 1.859, "N77": 1.864, "N97": 1.867}, "bond_angles_degrees": [116.4, 118.4, 118.7], "iao_charge": 0.89, "iao_charge_in_the_clean_stack": 0.85}, {"atom": "Ga94", "bonds_angstrom": {"N72": 1.859, "N66": 1.864, "N110": 1.867}, "bond_angles_degrees": [115.9, 118.4, 119.7], "iao_charge": 0.9, "iao_charge_in_the_clean_stack": 0.85}], "distances_across_the_defect_angstrom": {"N73–N65": 1.53, "N73–N79": 1.53, "N73–N101": 1.55, "N79–N65": 2.52, "N65–N101": 2.54, "N79–N101": 2.54}, "new_bonds_angstrom": {"N65–N73": 1.53, "N73–N79": 1.53, "N73–N101": 1.55}, "broken_bonds_angstrom": {"Ga57–N73": 3.77, "N73–Ga81": 3.65, "N73–Ga94": 3.65}, "largest_move_of_a_host_atom_angstrom": {"within 5 Å": 2.12, "beyond": 0.11}, "localised_orbitals": [{"eV": -0.64, "spin": "both", "filling": 1.0, "share_on_the_near_atoms": 0.56, "largest_shares": {"N73": 0.21, "N65": 0.09, "N79": 0.09, "N101": 0.09}}, {"eV": 2.04, "spin": "both", "filling": 0.0, "share_on_the_near_atoms": 0.58, "largest_shares": {"Ga81": 0.19, "Ga94": 0.18, "Ga57": 0.1, "N73": 0.06}}], "included_correction_for_periodic_images_eV": 0.78, "near_atoms_angstrom": {"N73": [0.14, -0.08, 0.06], "N65": [1.36, 0.67, -0.46], "N79": [0.11, -1.51, -0.47], "N101": [0.1, -0.06, 1.61], "Ga121": [-1.53, 0.89, 2.47], "Ga92": [-1.55, -2.64, 0.04], "Ga89": [1.52, 2.69, 0.04], "Ga49": [1.52, 0.89, -2.55], "Ga63": [0.0, -1.76, -2.55], "Ga113": [1.65, 0.89, 2.54], "Ga127": [0.06, -1.87, 2.55], "Ga93": [3.17, -0.07, 0.04], "Ga83": [1.66, -2.71, 0.04], "N37": [-0.02, 0.02, -3.25], "Ga94": [-3.51, -0.16, 0.1], "Ga81": [-1.61, 3.13, 0.11], "Ga57": [-1.63, 0.94, -3.1], "N110": [-3.17, -0.01, 1.93], "N97": [-1.58, 2.75, 1.93], "N72": [-3.17, -1.83, -0.65], "N69": [0.0, 3.69, -0.65], "N33": [-1.61, 2.8, -3.23], "N46": [-3.24, 0.0, -3.24], "N66": [-4.81, 0.95, -0.65], "N77": [-3.21, 3.71, -0.65]}}, "change of HSE06's formation energy in a cell of twice the area, eV": 0.08, "higher_forms_without_the_electronic_search": {"HSE06": [{"eV_higher": 0.04, "net_spin_moment_mu_B": 0, "new_bonds_angstrom": {"N65–N79": 1.39, "N79–N101": 1.27}, "broken_bonds_angstrom": {"Ga63–N79": 3.8, "N79–Ga83": 3.04, "N79–Ga92": 3.77, "N101–Ga121": 2.86}}], "r²SCAN": [{"eV_higher": 0.04, "net_spin_moment_mu_B": 0, "new_bonds_angstrom": {"N65–N73": 1.55, "N65–N79": 1.56, "N65–N101": 1.59}, "broken_bonds_angstrom": {"Ga49–N65": 3.69, "N65–Ga89": 3.62, "N65–Ga93": 3.62}}, {"eV_higher": 0.23, "net_spin_moment_mu_B": 0, "new_bonds_angstrom": {"N65–N73": 1.4, "N73–N79": 1.39, "N73–N101": 1.32}, "broken_bonds_angstrom": {"Ga57–N73": 3.78, "N73–Ga81": 3.72, "N73–Ga94": 3.7, "N101–Ga121": 2.72}}, {"eV_higher": 0.29, "net_spin_moment_mu_B": 0, "new_bonds_angstrom": {"N73–N101": 1.21}, "broken_bonds_angstrom": {"Ga57–N73": 3.9, "N73–Ga81": 3.37, "N73–Ga94": 3.4}}]}}, {"charge": "+2", "formation_energy_eV": {"HSE06": 6.19, "HISS": 6.37, "r²SCAN": 7.44}, "in_HSE06": {"net_spin_moment_mu_B": 1, "atoms": [{"atom": "N73", "bonds_angstrom": {"N65": 1.43, "Ga94": 2.055, "Ga81": 2.153, "Ga57": 2.163}, "bond_angles_degrees": [96.1, 102.4, 103.2, 107.6, 122.2, 122.4], "iao_charge": -0.54, "iao_charge_in_the_clean_stack": -0.85}, {"atom": "N79", "bonds_angstrom": {"N65": 1.43, "Ga92": 2.058, "Ga83": 2.143, "Ga63": 2.163}, "bond_angles_degrees": [96.1, 102.4, 102.7, 108.4, 121.9, 122.3], "iao_charge": -0.54, "iao_charge_in_the_clean_stack": -0.85}, {"atom": "N65", "bonds_angstrom": {"N101": 1.427, "N73": 1.43, "N79": 1.43}, "bond_angles_degrees": [118.1, 118.2, 118.5], "iao_charge": 0.27, "iao_charge_in_the_clean_stack": -0.85}, {"atom": "N101", "bonds_angstrom": {"N65": 1.427, "Ga127": 2.055, "Ga121": 2.058, "Ga113": 2.257}, "bond_angles_degrees": [98.8, 99.1, 104.2, 113.2, 113.2, 125.4], "iao_charge": -0.53, "iao_charge_in_the_clean_stack": -0.85}, {"atom": "Ga49", "bonds_angstrom": {"N45": 1.926, "N41": 1.926, "N37": 1.943}, "bond_angles_degrees": [107.8, 108.0, 111.5], "iao_charge": 0.69, "iao_charge_in_the_clean_stack": 0.85}, {"atom": "Ga89", "bonds_angstrom": {"N78": 1.938, "N69": 1.955, "N105": 1.968}, "bond_angles_degrees": [103.2, 108.5, 108.8], "iao_charge": 0.64, "iao_charge_in_the_clean_stack": 0.85}, {"atom": "Ga93", "bonds_angstrom": {"N74": 1.941, "N71": 1.953, "N109": 1.969}, "bond_angles_degrees": [103.2, 108.8, 109.5], "iao_charge": 0.65, "iao_charge_in_the_clean_stack": 0.85}], "distances_across_the_defect_angstrom": {"N65–N101": 1.43, "N73–N65": 1.43, "N79–N65": 1.43, "N73–N101": 2.45, "N79–N101": 2.45, "N73–N79": 2.46}, "new_bonds_angstrom": {"N65–N73": 1.43, "N65–N79": 1.43, "N65–N101": 1.43}, "broken_bonds_angstrom": {"Ga49–N65": 3.65, "N65–Ga89": 3.61, "N65–Ga93": 3.59}, "largest_move_of_a_host_atom_angstrom": {"within 5 Å": 2.45, "beyond": 0.06}, "hirshfeld_spins": {"N65": 0.43, "N101": 0.1, "N73": 0.1, "N79": 0.1}, "hyperfine_couplings_MHz": [{"atom": "N65", "isotope": "N-14", "isotropic": 66.4, "principal_values": [35.4, 35.4, 128.5]}, {"atom": "Ga92", "isotope": "Ga-69", "isotropic": 84.5, "principal_values": [71.7, 72.7, 109.1]}, {"atom": "Ga94", "isotope": "Ga-69", "isotropic": 77.5, "principal_values": [64.8, 66.0, 101.6]}, {"atom": "N101", "isotope": "N-14", "isotropic": 5.9, "principal_values": [-0.3, 0.3, 17.7]}], "localised_orbitals": [{"eV": -0.46, "spin": "up", "filling": 1.0, "share_on_the_near_atoms": 0.55, "largest_shares": {"Ga93": 0.1, "Ga89": 0.1, "Ga49": 0.08, "N65": 0.08}}, {"eV": -0.34, "spin": "down", "filling": 1.0, "share_on_the_near_atoms": 0.48, "largest_shares": {"Ga89": 0.15, "Ga93": 0.15, "Ga49": 0.12, "N78": 0.05}}, {"eV": -0.1, "spin": "up", "filling": 1.0, "share_on_the_near_atoms": 0.61, "largest_shares": {"N65": 0.16, "N101": 0.07, "N73": 0.07, "N79": 0.07}}, {"eV": 1.84, "spin": "down", "filling": 0.0, "share_on_the_near_atoms": 0.81, "largest_shares": {"N65": 0.36, "N101": 0.09, "N73": 0.09, "N79": 0.09}}], "included_correction_for_periodic_images_eV": 0.37, "near_atoms_angstrom": {"N65": [-0.41, -0.24, 0.17], "N73": [-1.37, 0.62, -0.44], "N79": [-0.15, -1.51, -0.44], "N101": [-0.17, -0.11, 1.57], "Ga81": [-1.5, 2.72, 0.04], "Ga83": [1.59, -2.66, 0.04], "Ga113": [1.6, 0.93, 2.5], "Ga57": [-1.51, 0.88, -2.58], "Ga63": [0.0, -1.75, -2.58], "Ga93": [3.15, 0.12, -0.09], "Ga89": [1.68, 2.69, -0.08], "N37": [0.1, 0.05, -3.18], "Ga121": [-1.67, 0.9, 2.55], "Ga127": [-0.05, -1.91, 2.55], "Ga49": [1.69, 0.98, -2.55], "Ga94": [-3.24, -0.08, 0.04], "Ga92": [-1.69, -2.79, 0.04], "N71": [3.14, -1.75, -0.64], "N109": [3.15, 0.0, 1.88], "N105": [1.58, 2.73, 1.88], "N69": [0.06, 3.63, -0.64], "N41": [1.63, 2.78, -3.22], "N45": [3.23, 0.03, -3.22], "N74": [4.81, 0.95, -0.66], "N78": [3.22, 3.72, -0.65]}}, "change of HSE06's formation energy in a cell of twice the area, eV": 0.04, "higher_forms_without_the_electronic_search": {"r²SCAN": [{"eV_higher": 0.07, "net_spin_moment_mu_B": 1, "new_bonds_angstrom": {"N65–N79": 1.45, "N73–N79": 1.45, "N79–N101": 1.45}, "broken_bonds_angstrom": {"Ga63–N79": 3.6, "N79–Ga83": 3.54, "N79–Ga92": 3.54}}, {"eV_higher": 0.35, "net_spin_moment_mu_B": 1, "new_bonds_angstrom": {"N79–N101": 1.21}, "broken_bonds_angstrom": {"Ga63–N79": 3.74, "N79–Ga83": 3.2, "N79–Ga92": 3.2}}]}}, {"charge": "+1", "formation_energy_eV": {"HSE06": 7.14, "HISS": 6.7, "r²SCAN": 7.4}, "in_HSE06": {"net_spin_moment_mu_B": 0, "atoms": [{"atom": "N73", "bonds_angstrom": {"Ga94": 1.933, "Ga81": 1.934, "Ga57": 1.952}, "bond_angles_degrees": [115.1, 115.1, 116.2], "iao_charge": -0.58, "iao_charge_in_the_clean_stack": -0.85}, {"atom": "N79", "bonds_angstrom": {"Ga92": 1.933, "Ga83": 1.934, "Ga63": 1.954}, "bond_angles_degrees": [115.1, 115.1, 116.4], "iao_charge": -0.58, "iao_charge_in_the_clean_stack": -0.85}, {"atom": "N65", "bonds_angstrom": {"Ga89": 1.933, "Ga93": 1.934, "Ga49": 1.951}, "bond_angles_degrees": [115.0, 115.1, 116.4], "iao_charge": -0.58, "iao_charge_in_the_clean_stack": -0.85}, {"atom": "N101", "bonds_angstrom": {"Ga113": 1.939, "Ga127": 1.939, "Ga121": 1.94}, "bond_angles_degrees": [115.9, 116.1, 116.2], "iao_charge": -0.58, "iao_charge_in_the_clean_stack": -0.85}], "distances_across_the_defect_angstrom": {"N73–N79": 3.6, "N73–N65": 3.6, "N65–N101": 3.6, "N79–N101": 3.6, "N73–N101": 3.6, "N79–N65": 3.6}, "largest_move_of_a_host_atom_angstrom": {"within 5 Å": 0.26, "beyond": 0.03}, "hirshfeld_spins": {"N79": 0.76, "N65": 0.76, "N73": -0.76, "N101": -0.75}, "localised_orbitals": [{"eV": 1.27, "spin": "up", "filling": 0.0, "share_on_the_near_atoms": 0.8, "largest_shares": {"N101": 0.42, "N73": 0.27}}, {"eV": 1.33, "spin": "down", "filling": 0.0, "share_on_the_near_atoms": 0.82, "largest_shares": {"N79": 0.35, "N65": 0.35}}, {"eV": 1.75, "spin": "up", "filling": 0.0, "share_on_the_near_atoms": 0.82, "largest_shares": {"N73": 0.44, "N101": 0.29}}], "included_correction_for_periodic_images_eV": 0.1, "near_atoms_angstrom": {"N79": [0.0, -2.08, -0.72], "N73": [-1.8, 1.04, -0.72], "N65": [1.8, 1.04, -0.72], "N101": [0.0, 0.0, 2.22], "N37": [0.0, 0.0, -3.22], "Ga83": [1.64, -2.78, 0.02], "Ga94": [-3.23, -0.03, 0.02], "Ga92": [-1.64, -2.78, 0.02], "Ga93": [3.23, -0.03, 0.02], "Ga121": [-1.64, 0.95, 2.61], "Ga113": [1.65, 0.95, 2.61], "Ga81": [-1.59, 2.81, 0.02], "Ga127": [0.0, -1.9, 2.61], "Ga49": [1.6, 0.92, -2.65], "Ga89": [1.59, 2.82, 0.02], "Ga63": [0.0, -1.84, -2.66], "Ga57": [-1.6, 0.92, -2.66]}}, "change of HSE06's formation energy in a cell of twice the area, eV": 0.0, "higher_forms_without_the_electronic_search": {"HSE06": [{"eV_higher": 0.06, "net_spin_moment_mu_B": 4}], "r²SCAN": [{"eV_higher": 0.08, "net_spin_moment_mu_B": 4}, {"eV_higher": 0.5, "net_spin_moment_mu_B": 0, "new_bonds_angstrom": {"N65–N73": 1.55, "N65–N79": 1.55, "N65–N101": 1.59}, "broken_bonds_angstrom": {"Ga49–N65": 3.36, "N65–Ga89": 3.35, "N65–Ga93": 3.33}}, {"eV_higher": 0.59, "net_spin_moment_mu_B": 0, "new_bonds_angstrom": {"N65–N79": 1.56, "N73–N79": 1.56, "N79–N101": 1.59}, "broken_bonds_angstrom": {"Ga63–N79": 3.35, "N79–Ga83": 3.31, "N79–Ga92": 3.31}}, {"eV_higher": 0.69, "net_spin_moment_mu_B": 0, "new_bonds_angstrom": {"N79–N101": 1.21}, "broken_bonds_angstrom": {"Ga63–N79": 3.58, "N79–Ga83": 3.12, "N79–Ga92": 3.12, "N101–Ga127": 2.35}}, {"eV_higher": 0.89, "net_spin_moment_mu_B": 2, "new_bonds_angstrom": {"N65–N73": 1.43, "N65–N79": 1.43}, "broken_bonds_angstrom": {"Ga49–N65": 3.43, "N65–Ga89": 3.59, "N65–Ga93": 3.57}}, {"eV_higher": 1.34, "net_spin_moment_mu_B": 0}, {"eV_higher": 2.05, "net_spin_moment_mu_B": 0, "new_bonds_angstrom": {"N73–N101": 1.29}, "broken_bonds_angstrom": {"Ga57–N73": 3.78, "N73–Ga81": 2.61, "N73–Ga94": 2.49}}, {"eV_higher": 2.33, "net_spin_moment_mu_B": 0, "new_bonds_angstrom": {"N66–N73": 1.68}, "broken_bonds_angstrom": {"N66–Ga86": 2.98}}]}}, {"charge": "0", "formation_energy_eV": {"HSE06": 7.84, "HISS": 7.96, "r²SCAN": 7.45}, "in_HSE06": {"net_spin_moment_mu_B": 3, "atoms": [{"atom": "N73", "bonds_angstrom": {"Ga94": 1.923, "Ga81": 1.924, "Ga57": 1.938}, "bond_angles_degrees": [115.2, 115.3, 115.9], "iao_charge": -0.6, "iao_charge_in_the_clean_stack": -0.85}, {"atom": "N79", "bonds_angstrom": {"Ga92": 1.923, "Ga83": 1.924, "Ga63": 1.938}, "bond_angles_degrees": [115.2, 115.3, 116.0], "iao_charge": -0.6, "iao_charge_in_the_clean_stack": -0.85}, {"atom": "N65", "bonds_angstrom": {"Ga93": 1.923, "Ga89": 1.924, "Ga49": 1.936}, "bond_angles_degrees": [115.2, 115.2, 116.0], "iao_charge": -0.6, "iao_charge_in_the_clean_stack": -0.85}, {"atom": "N101", "bonds_angstrom": {"Ga121": 1.887, "Ga113": 1.887, "Ga127": 1.887}, "bond_angles_degrees": [112.5, 112.6, 112.6], "iao_charge": -0.83, "iao_charge_in_the_clean_stack": -0.85}], "distances_across_the_defect_angstrom": {"N73–N101": 3.44, "N79–N101": 3.44, "N65–N101": 3.45, "N73–N79": 3.58, "N73–N65": 3.58, "N79–N65": 3.58}, "largest_move_of_a_host_atom_angstrom": {"within 5 Å": 0.24, "beyond": 0.02}, "hirshfeld_spins": {"N65": 0.72, "N73": 0.72, "N79": 0.72, "N101": 0.24}, "hyperfine_couplings_MHz": [{"atom": "N65", "isotope": "N-14", "isotropic": 12.3, "principal_values": [-0.2, -0.1, 37.2]}, {"atom": "N73", "isotope": "N-14", "isotropic": 12.3, "principal_values": [-0.1, -0.1, 37.2]}, {"atom": "N79", "isotope": "N-14", "isotropic": 12.3, "principal_values": [-0.2, -0.1, 37.1]}, {"atom": "N101", "isotope": "N-14", "isotropic": 10.5, "principal_values": [6.2, 6.2, 19.0]}], "localised_orbitals": [{"eV": 0.32, "spin": "down", "filling": 1.0, "share_on_the_near_atoms": 0.75, "largest_shares": {"N101": 0.46}}, {"eV": 1.65, "spin": "down", "filling": 0.0, "share_on_the_near_atoms": 0.83, "largest_shares": {"N101": 0.2, "N73": 0.18, "N65": 0.17, "N79": 0.17}}, {"eV": 2.07, "spin": "down", "filling": 0.0, "share_on_the_near_atoms": 0.83, "largest_shares": {"N79": 0.31, "N65": 0.25, "N73": 0.17}}, {"eV": 2.15, "spin": "down", "filling": 0.0, "share_on_the_near_atoms": 0.83, "largest_shares": {"N73": 0.31, "N65": 0.24, "N79": 0.18}}], "included_correction_for_periodic_images_eV": 0.0, "near_atoms_angstrom": {"N101": [0.0, 0.0, 2.05], "N79": [0.0, -2.07, -0.71], "N73": [-1.79, 1.03, -0.71], "N65": [1.79, 1.04, -0.71], "Ga113": [1.57, 0.91, 2.57], "Ga121": [-1.57, 0.91, 2.57], "Ga127": [0.0, -1.81, 2.57], "Ga94": [-3.21, -0.03, 0.03], "Ga92": [-1.63, -2.76, 0.03], "Ga83": [1.63, -2.76, 0.03], "Ga49": [1.59, 0.92, -2.63], "Ga63": [0.0, -1.84, -2.63], "Ga57": [-1.59, 0.92, -2.63], "Ga93": [3.21, -0.03, 0.03], "Ga81": [-1.58, 2.8, 0.03], "Ga89": [1.58, 2.8, 0.03], "N37": [0.0, 0.0, -3.22]}}, "change of HSE06's formation energy in a cell of twice the area, eV": 0.0, "higher_forms_without_the_electronic_search": {"HSE06": [{"eV_higher": 0.12, "net_spin_moment_mu_B": 1}], "r²SCAN": [{"eV_higher": 0.16, "net_spin_moment_mu_B": 1}]}}, {"charge": "−1", "formation_energy_eV": {"HSE06": 9.22, "HISS": 9.76, "r²SCAN": 8.37}, "in_HSE06": {"net_spin_moment_mu_B": 2, "atoms": [{"atom": "N73", "bonds_angstrom": {"Ga94": 1.921, "Ga81": 1.923, "Ga57": 1.934}, "bond_angles_degrees": [115.5, 116.3, 116.3], "iao_charge": -0.58, "iao_charge_in_the_clean_stack": -0.85}, {"atom": "N79", "bonds_angstrom": {"Ga92": 1.922, "Ga83": 1.924, "Ga63": 1.934}, "bond_angles_degrees": [115.6, 116.3, 116.4], "iao_charge": -0.58, "iao_charge_in_the_clean_stack": -0.85}, {"atom": "N65", "bonds_angstrom": {"Ga49": 1.86, "Ga93": 1.862, "Ga89": 1.862}, "bond_angles_degrees": [112.6, 112.7, 112.7], "iao_charge": -0.9, "iao_charge_in_the_clean_stack": -0.85}, {"atom": "N101", "bonds_angstrom": {"Ga121": 1.855, "Ga127": 1.855, "Ga113": 1.866}, "bond_angles_degrees": [113.5, 113.5, 114.4], "iao_charge": -0.91, "iao_charge_in_the_clean_stack": -0.85}], "distances_across_the_defect_angstrom": {"N65–N101": 3.42, "N73–N65": 3.49, "N79–N65": 3.5, "N73–N101": 3.5, "N79–N101": 3.5, "N73–N79": 3.61}, "largest_move_of_a_host_atom_angstrom": {"within 5 Å": 0.26, "beyond": 0.05}, "hirshfeld_spins": {"N79": 0.74, "N73": 0.74}, "hyperfine_couplings_MHz": [{"atom": "N79", "isotope": "N-14", "isotropic": 18.8, "principal_values": [-0.6, -0.5, 57.5]}, {"atom": "N73", "isotope": "N-14", "isotropic": 18.8, "principal_values": [-0.6, -0.4, 57.3]}, {"atom": "N65", "isotope": "N-14", "isotropic": 4.3, "principal_values": [2.4, 2.7, 7.8]}, {"atom": "N101", "isotope": "N-14", "isotropic": 3.2, "principal_values": [1.8, 2.1, 5.8]}], "localised_orbitals": [{"eV": 0.44, "spin": "down", "filling": 1.0, "share_on_the_near_atoms": 0.72, "largest_shares": {"N101": 0.32, "N65": 0.22}}, {"eV": 0.45, "spin": "up", "filling": 1.0, "share_on_the_near_atoms": 0.7, "largest_shares": {"N101": 0.33, "N65": 0.24}}, {"eV": 0.83, "spin": "up", "filling": 1.0, "share_on_the_near_atoms": 0.75, "largest_shares": {"N65": 0.36, "N101": 0.29}}, {"eV": 1.07, "spin": "down", "filling": 1.0, "share_on_the_near_atoms": 0.78, "largest_shares": {"N65": 0.38, "N101": 0.3}}, {"eV": 2.24, "spin": "down", "filling": 0.0, "share_on_the_near_atoms": 0.83, "largest_shares": {"N73": 0.32, "N79": 0.32, "N65": 0.05}}, {"eV": 2.54, "spin": "down", "filling": 0.0, "share_on_the_near_atoms": 0.83, "largest_shares": {"N79": 0.36, "N73": 0.36}}], "included_correction_for_periodic_images_eV": 0.08, "near_atoms_angstrom": {"N65": [1.69, 0.98, -0.68], "N101": [-0.02, -0.01, 2.1], "N73": [-1.8, 1.04, -0.72], "N79": [0.0, -2.08, -0.72], "Ga113": [1.55, 0.89, 2.55], "Ga93": [3.14, 0.03, -0.01], "Ga89": [1.59, 2.71, -0.01], "Ga49": [1.61, 0.93, -2.54], "Ga121": [-1.56, 0.9, 2.59], "Ga127": [0.0, -1.8, 2.59], "Ga83": [1.64, -2.75, 0.03], "Ga81": [-1.56, 2.8, 0.03], "Ga94": [-3.2, -0.03, 0.04], "Ga57": [-1.57, 0.92, -2.64], "Ga63": [0.01, -1.82, -2.64], "Ga92": [-1.63, -2.77, 0.04], "N37": [0.01, 0.01, -3.23]}}, "change of HSE06's formation energy in a cell of twice the area, eV": 0.03, "higher_forms_without_the_electronic_search": {"r²SCAN": [{"eV_higher": 0.64, "net_spin_moment_mu_B": 0}, {"eV_higher": 2.17, "net_spin_moment_mu_B": 0, "new_bonds_angstrom": {"N66–N73": 1.69}, "broken_bonds_angstrom": {"N66–Ga86": 2.97}}, {"eV_higher": 2.49, "net_spin_moment_mu_B": 0, "new_bonds_angstrom": {"N65–Ga113": 2.06, "N101–N129": 1.7}, "broken_bonds_angstrom": {"Ga113–N129": 2.73}}]}}, {"charge": "−2", "formation_energy_eV": {"HSE06": 11.04, "HISS": 12.04, "r²SCAN": 9.71}, "in_HSE06": {"net_spin_moment_mu_B": 1, "atoms": [{"atom": "N73", "bonds_angstrom": {"Ga94": 1.918, "Ga81": 1.921, "Ga57": 1.93}, "bond_angles_degrees": [115.9, 116.1, 117.2], "iao_charge": -0.57, "iao_charge_in_the_clean_stack": -0.85}, {"atom": "N79", "bonds_angstrom": {"Ga92": 1.845, "Ga63": 1.854, "Ga83": 1.854}, "bond_angles_degrees": [112.7, 114.1, 114.3], "iao_charge": -0.91, "iao_charge_in_the_clean_stack": -0.85}, {"atom": "N65", "bonds_angstrom": {"Ga89": 1.847, "Ga93": 1.851, "Ga49": 1.852}, "bond_angles_degrees": [112.9, 114.1, 114.4], "iao_charge": -0.91, "iao_charge_in_the_clean_stack": -0.85}, {"atom": "N101", "bonds_angstrom": {"Ga121": 1.84, "Ga127": 1.848, "Ga113": 1.849}, "bond_angles_degrees": [115.4, 115.9, 115.9], "iao_charge": -0.92, "iao_charge_in_the_clean_stack": -0.85}], "distances_across_the_defect_angstrom": {"N79–N65": 3.47, "N79–N101": 3.49, "N65–N101": 3.5, "N73–N79": 3.52, "N73–N65": 3.53, "N73–N101": 3.56}, "largest_move_of_a_host_atom_angstrom": {"within 5 Å": 0.26, "beyond": 0.08}, "hirshfeld_spins": {"N73": 0.74}, "hyperfine_couplings_MHz": [{"atom": "N73", "isotope": "N-14", "isotropic": 38.3, "principal_values": [-0.6, -0.5, 116.0]}, {"atom": "Ga94", "isotope": "Ga-69", "isotropic": -108.6, "principal_values": [-110.0, -109.7, -106.2]}, {"atom": "Ga81", "isotope": "Ga-69", "isotropic": -105.5, "principal_values": [-106.8, -106.7, -103.0]}, {"atom": "Ga57", "isotope": "Ga-69", "isotropic": -100.1, "principal_values": [-105.4, -101.7, -93.3]}], "localised_orbitals": [{"eV": 1.31, "spin": "up", "filling": 1.0, "share_on_the_near_atoms": 0.77, "largest_shares": {"N101": 0.39, "N65": 0.15, "N79": 0.14}}, {"eV": 1.37, "spin": "down", "filling": 1.0, "share_on_the_near_atoms": 0.78, "largest_shares": {"N101": 0.4, "N65": 0.14, "N79": 0.14}}, {"eV": 1.39, "spin": "up", "filling": 1.0, "share_on_the_near_atoms": 0.78, "largest_shares": {"N79": 0.34, "N65": 0.33}}, {"eV": 1.48, "spin": "down", "filling": 1.0, "share_on_the_near_atoms": 0.79, "largest_shares": {"N79": 0.34, "N65": 0.34}}, {"eV": 2.79, "spin": "down", "filling": 0.0, "share_on_the_near_atoms": 0.83, "largest_shares": {"N73": 0.68}}], "included_correction_for_periodic_images_eV": 0.36, "near_atoms_angstrom": {"N79": [-0.02, -1.99, -0.69], "N65": [1.72, 1.01, -0.68], "N101": [-0.01, 0.01, 2.18], "N73": [-1.81, 1.04, -0.72], "Ga83": [1.55, -2.71, -0.01], "Ga113": [1.56, 0.91, 2.55], "Ga127": [0.0, -1.8, 2.56], "Ga93": [3.13, 0.02, -0.01], "Ga63": [0.0, -1.84, -2.53], "Ga49": [1.6, 0.92, -2.53], "Ga92": [-1.55, -2.74, 0.0], "Ga121": [-1.57, 0.91, 2.59], "Ga89": [1.6, 2.73, 0.0], "Ga57": [-1.56, 0.91, -2.63], "Ga94": [-3.19, -0.04, 0.04], "Ga81": [-1.56, 2.79, 0.03], "N37": [0.01, 0.0, -3.24]}}, "change of HSE06's formation energy in a cell of twice the area, eV": 0.05}, {"charge": "−3", "formation_energy_eV": {"HSE06": 13.27, "HISS": 14.74, "r²SCAN": 11.46}, "in_HSE06": {"net_spin_moment_mu_B": 0, "atoms": [{"atom": "N73", "bonds_angstrom": {"Ga94": 1.839, "Ga81": 1.841, "Ga57": 1.848}, "bond_angles_degrees": [113.9, 113.9, 115.7], "iao_charge": -0.91, "iao_charge_in_the_clean_stack": -0.85}, {"atom": "N79", "bonds_angstrom": {"Ga92": 1.84, "Ga83": 1.841, "Ga63": 1.849}, "bond_angles_degrees": [114.0, 114.0, 115.5], "iao_charge": -0.91, "iao_charge_in_the_clean_stack": -0.85}, {"atom": "N65", "bonds_angstrom": {"Ga93": 1.839, "Ga89": 1.841, "Ga49": 1.847}, "bond_angles_degrees": [113.9, 113.9, 115.8], "iao_charge": -0.91, "iao_charge_in_the_clean_stack": -0.85}, {"atom": "N101", "bonds_angstrom": {"Ga121": 1.837, "Ga113": 1.838, "Ga127": 1.838}, "bond_angles_degrees": [117.5, 117.5, 117.6], "iao_charge": -0.92, "iao_charge_in_the_clean_stack": -0.85}], "distances_across_the_defect_angstrom": {"N73–N65": 3.49, "N73–N79": 3.49, "N79–N65": 3.5, "N65–N101": 3.57, "N79–N101": 3.57, "N73–N101": 3.57}, "largest_move_of_a_host_atom_angstrom": {"within 5 Å": 0.31, "beyond": 0.12}, "localised_orbitals": [{"eV": 0.98, "spin": "both", "filling": 1.0, "share_on_the_near_atoms": 0.71, "largest_shares": {"N101": 0.21, "N73": 0.15, "N65": 0.13, "N79": 0.13}}, {"eV": 1.64, "spin": "both", "filling": 1.0, "share_on_the_near_atoms": 0.77, "largest_shares": {"N101": 0.44, "N73": 0.1, "N65": 0.09}}, {"eV": 1.81, "spin": "both", "filling": 1.0, "share_on_the_near_atoms": 0.79, "largest_shares": {"N79": 0.31, "N65": 0.24, "N73": 0.13}}, {"eV": 1.9, "spin": "both", "filling": 1.0, "share_on_the_near_atoms": 0.78, "largest_shares": {"N73": 0.3, "N65": 0.21, "N79": 0.16}}], "included_correction_for_periodic_images_eV": 0.82, "near_atoms_angstrom": {"N79": [0.0, -2.01, -0.68], "N73": [-1.74, 1.01, -0.68], "N65": [1.75, 1.01, -0.68], "N101": [0.0, 0.0, 2.26], "Ga49": [1.58, 0.92, -2.52], "Ga63": [0.0, -1.82, -2.52], "Ga57": [-1.58, 0.91, -2.52], "Ga113": [1.57, 0.91, 2.55], "Ga94": [-3.13, 0.02, -0.01], "Ga127": [0.0, -1.81, 2.56], "Ga121": [-1.57, 0.91, 2.56], "Ga93": [3.14, 0.02, -0.01], "Ga92": [-1.56, -2.73, -0.01], "Ga83": [1.56, -2.73, -0.01], "Ga81": [-1.58, 2.72, -0.01], "Ga89": [1.58, 2.72, -0.01], "N37": [0.0, 0.0, -3.23]}}, "change of HSE06's formation energy in a cell of twice the area, eV": 0.04}], "to_add_to_HSE06's_formation_energies_eV": {"with Ga from GaN that is in equilibrium with the element N": -1.12}, "agreement_of_the_functionals": {"formation_energies_of_one_sign": "8 of 8"}, "run_times": ["r²SCAN relaxation in our DFT code, 36 runs (319 to 320 atoms): 85 to 1,305 s each on 16 vCPUs (AMD EPYC, AMD EPYC 9755, Intel Xeon, Intel Xeon 6975P-C, Intel Xeon Platinum 8259CL, Intel Xeon Platinum 8375C, Intel Xeon Platinum 8488C).", "search of the defect's forms with the learned potential PET-MAD, 2 runs (319 atoms): 403 to 454 s each on 16 vCPUs (AMD EPYC).", "r²SCAN single point with a search for lower states in our DFT code, 9 runs (319 to 320 atoms): 108 to 1,584 s each on 32 vCPUs (AMD EPYC, Intel Xeon).", "r²SCAN rough single points on the proposed forms in our DFT code, 4 runs (319 atoms): 283 to 458 s each on 16 vCPUs (AMD EPYC, Intel Xeon).", "r²SCAN relaxation in our DFT code, 26 runs (319 atoms): 131 to 1,174 s each on 32 vCPUs (AMD EPYC, AMD EPYC 9755, Intel Xeon).", "relaxations with a learned potential, and not DFT, 16 runs (319 atoms): 4 to 22 s each on one shared H100.", "HSE06 relaxation in our DFT code, 14 runs (319 to 320 atoms): 271 to 3,416 s each on 32 vCPUs (AMD EPYC, AMD EPYC 9755, Intel Xeon).", "HSE06 single point with a search for lower states in our DFT code (320 atoms): 49 s on one H200.", "HSE06 single point with a search for lower states in our DFT code, 21 runs (319 atoms): 50 to 315 s each on one H100.", "HISS single point with a search for lower states in our DFT code, 8 runs (319 atoms): 62 to 140 s each on one H100.", "HISS single point with a search for lower states in our DFT code (320 atoms): 75 s on one H200.", "TASK single point with a search for lower states in our DFT code, 8 runs (319 atoms): 15 to 53 s each on one H100.", "TASK single point with a search for lower states in our DFT code (320 atoms): 121 s on 32 vCPUs (AMD EPYC).", "HSE06 relaxation in our DFT code (640 atoms): 41 s on one H200.", "HSE06 relaxation in our DFT code, 8 runs (639 atoms): 53 to 123 s each on one H100."]}